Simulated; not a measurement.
{"formula": "Sc2ZrCo", "space_group": "P4/mmm", "property": "orbital make-up of the electronic states", "method": {"name": "r²SCAN, with Löwdin's projections of the states", "program": "our DFT code", "known_error": "In our tests on 61 crystals, our DFT code and VASP agreed within 0.05 eV on a centre and 1 point on a share nine times in ten, but another choice of orbitals often changes a share by 10 to 60% of itself, and typically moves a centre by 0.1 eV, or by 0.3 for an early metal's d and 0.7 for a metal's p."}, "notes": ["Our DFT code projects the states on free atoms' orbitals, made orthogonal by Löwdin's method, and our own script averages over energy, so counts and shares are approximate.", "A shell's centre is the mean energy of the middle 80% of its filled states, over all its element's atoms, and its marks are the means around their 10% and 90% points. Its count includes its share of the bonds, so a formally empty shell has one too.", "Energies are from the Fermi level, and states are counted down to −12 eV, or −17 for Sc 3d and Zr 4d. A shell may have gaps between its marks, so its centre is a mean and needn't be a level. Weight in a distant band can pull a mark far out, and the centre too.", "Densities of states are of both spins, and are converged to about 5%, except beside narrow peaks and in dips. Those at the Fermi level are averaged over about 0.1 eV, so beside a steep edge they take in its tail.", "The rest of the states lies in shells that aren't named, such as most elements' outer s, or in no orbital, as between the atoms. Most metals' empty p shells aren't projected on, so their neighbours' counts and shares take in part of that weight.", "The d shell of Sc is wide enough to take in part of the neighbours' states, so its weight in the filled states and at the Fermi level can be too high.", "The remaining notes are on the crystal's structure and ground state.", "r²SCAN puts the magnetic metals Cr, Fe and Co too low in energy beside many of their compounds, so one that has been made can seem unstable, most of all where that element is among its competing phases.", "r²SCAN can give a metal moments that are too large, or that the real one lacks, and can choose the wrong order."], "values": {"filled_shells": {"Sc 3d": {"electrons_per_atom": 1.9, "centre_eV": -1.49, "lower_mark_eV": -3.0, "upper_mark_eV": -0.3}, "Zr 4d": {"electrons_per_atom": 3.2, "centre_eV": -1.02, "lower_mark_eV": -2.3, "upper_mark_eV": -0.2}, "Co 3d": {"electrons_per_atom": 7.9, "centre_eV": -1.95, "lower_mark_eV": -3.0, "upper_mark_eV": -1.0}}, "states_at_the_fermi_level_per_eV_per_atom": 0.66, "mean_states_per_eV_per_atom_in_ranges_from_the_fermi_level": {"−1.5 to 0 eV": 1.29, "−0.3 to 0 eV": 0.85, "0 to 0.3 eV": 0.67, "0 to 1.5 eV": 0.96}, "shares_at_the_fermi_level_percent": {"Zr 4d": 37, "Sc 3d": 33, "Co 3d": 7, "the rest": 22}, "states_at_the_fermi_level_per_eV_per_atom_of_its_element": {"Sc 3d": 0.44, "Zr 4d": 0.98, "Co 3d": 0.19}}, "structure": {"cell": {"a": 3.199, "c": 7.714}, "sites": [["Sc", "2g", 0, 0, 0.3029], ["Zr", "1c", 0.5, 0.5, 0], ["Co", "1d", 0.5, 0.5, 0.5]], "relaxed_in": "r²SCAN", "starting_structure": "a calculated one from the Alexandria database"}, "ground_state": {"method": "r²SCAN", "program": "our DFT code", "energy_above_hull_meV_per_atom": 52, "magnetic_order": "antiferromagnetic"}, "notes_on_the_results": {"notes": ["Within 1.5 eV of the Fermi level the density of states, per eV and atom and averaged over about 0.1 eV, is highest (2.07) at −1.20 eV. It stays above half of that from −2.43 to −0.63 eV, which reaches beyond those 1.5 eV. Within 1.5 eV of the Fermi level it is lowest (0.58) at +0.10 eV."]}, "run_times": {"this_property": ["Our DFT code, r²SCAN single point with density of states (8 atoms, 363 k-points, 2,205-point k-mesh for the density of states, spin-polarised): 35 s on 16 vCPUs (Intel Xeon)."]}}